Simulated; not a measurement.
{"formula": "Fe9Se8", "space_group": "P4mm", "property": "relaxed structure and formation energy", "method": {"name": "r²SCAN", "program": "dft", "known_error": "On magnetic metals in our tests, it missed measured formation enthalpies by 0.08 eV per atom and volumes by 2% on average. Its competing phases and elements may have used any of our builds. Put on one zero, their energies agreed within 0.13 meV per atom in nine of ten, but about one magnetic run in fifty ended in another state."}, "notes": ["The hull is built from a list of measured and predicted phases of these elements, in the same method. Most of those were relaxed by a learned potential and then loosely by DFT, which in a few left the potential's cell as it was.", "In our tests the cohesive energies of 22 transition metals missed by 0.4 eV per atom on average, and a compound carries its elements' errors in proportion.", "A label such as Fe1 counts that element's sites, in the structure's order.", "The formation energy is relative to ferromagnetic bcc Fe and trigonal Se.", "In square sheets of Fe in tetrahedra, r²SCAN gives moments that are too large, and often a gap. Real crystals with such sheets are mostly metals, with smaller moments or, as in FeSe and LiFeAs, no magnetic order.", "r²SCAN can give a metal moments that are too large, or that the real one lacks, and can choose the wrong order.", "r²SCAN puts the magnetic metals Cr, Fe and Co too low in energy beside many of their compounds, so this crystal's energy above the hull may be too high."], "caution": "Some of these results are doubtful; see the notes after them.", "values": {"formation_energy_eV_per_atom": -0.35, "energy_above_hull_meV_per_atom": 37, "cohesive_energy_eV_per_atom": 4.01, "band_gap_eV": 0.0, "states_at_fermi_level_per_eV_per_atom": 0.24, "unenhanced_sommerfeld_coefficient_mJ_per_K2_per_mol_of_atoms": 0.57, "density_g_per_cm3": 5.39, "volume_Å3_per_atom": 20.57, "magnetic_order": "antiferromagnetic", "kind_of_order_is_decided_in_this_method": false, "net_moment_μB_per_formula_unit": 0.0, "dimensions_of_bonding": 3, "is_polar": true, "nearest_neighbours_Å": {"Fe–Se": 2.44, "Fe–Fe": 2.48}, "neighbours": {"Fe1": "4 Fe at 2.48 Å and 5 Se (1 at 2.50 and 4 at 2.72 Å)", "Fe2": "4 Se (1 at 2.46, 2 at 2.47 and 1 at 2.50 Å) and 5 Fe (1 at 2.48, 2 at 2.56 and 2 at 2.87 Å) [FeSe₄ tetrahedron, angles 102 to 118°]", "Fe3": "4 Se (2 at 2.44 and 2 at 2.48 Å) and 4 Fe (2 at 2.57 and 2 at 2.87 Å) [FeSe₄ tetrahedron, angles 102 to 117°]", "Se1 and Se4": "5 Fe at 2.44 to 2.72 Å", "Se2 and Se3": "4 Fe at 2.46 to 2.48 Å"}, "lowest_mixture_of_other_formulas": [{"formula": "FeSe", "space_group": "P4/nmm", "share_of_atoms": 0.941, "formation_energy_eV_per_atom": -0.411, "structure_is_from": "the Materials Project"}, {"formula": "Fe", "share_of_atoms": 0.059}], "energy_above_that_mixture_meV_per_atom": 37}, "structure": {"cell": {"a": 7.678, "c": 5.931}, "sites": [["Fe", "1a", 0, 0, 0], ["Fe", "4e", 0.2354, 0, 0.2861], ["Fe", "4f", 0.2633, 0.5, 0.2778], ["Se", "1a", 0, 0, 0.5778], ["Se", "1b", 0.5, 0.5, 0.5627], ["Se", "2c", 0.5, 0, 0.5201], ["Se", "4d", 0.25, 0.25, 0.0237]], "relaxed_in": "r²SCAN", "before_relaxation": {"source": "a calculated one from the Materials Project", "space_group": "P4mm", "cell": {"a": 7.199, "c": 6.063}, "sites": [["Fe", "1a", 0, 0, 0], ["Fe", "4e", 0.2428, 0, 0.3309], ["Fe", "4f", 0.2486, 0.5, 0.3138], ["Se", "1a", 0, 0, 0.6052], ["Se", "1b", 0.5, 0.5, 0.5538], ["Se", "2c", 0.5, 0, 0.5645], ["Se", "4d", 0.2477, 0.2477, 0.0698]]}}, "notes_on_the_results": {"notes": ["DFT reaches this structure both by itself and after a learned potential has taken the relaxation's first steps. No distortion of lower symmetry was looked for, except any that an order of spins or orbitals brings, so the crystal may be unstable against one.", "The states at the Fermi level are averaged over about 0.1 eV. Its bands overlap so little that this average may be what gives it most of them, so they and the Sommerfeld coefficient are only rough.", "Through its 5 Se, Fe1 shares edges with 4 Fe, and corners with 12 Fe (Fe–Se–Fe 128 to 134°). Through its 4 Se, Fe2 shares edges with 5 Fe, and corners with 5 Fe (Fe–Se–Fe 92 to 134°). Through its 4 Se, Fe3 shares edges with 4 Fe, and corners with 6 Fe (Fe–Se–Fe 94 to 128°).", "Another structure of this formula, one built by analogy in space group Fm-3m, lies 40 meV per atom above the crystal.", "The magnetic order is undecided, since the lowest states are too close to rank with confidence.", "It has no gap, as the valence and conduction bands overlap, by at least 0.07 eV."]}, "run_times": {"relaxation_and_ground_state": ["The learned potential PET-OMat, first guess at the structure, which DFT may not use (17 atoms): 11 s on 4 vCPUs (AMD EPYC).", "r²SCAN single point, 5 runs (17 atoms): from 23 s (96 k-points, light settings) to 62 s (36 k-points, spin-polarised) on 4 vCPUs (Intel Xeon), summing to 3.6 min.", "r²SCAN single point, 64 runs (spin-polarised): from 21 s (17 atoms, 128 k-points, light settings) to 2.6 min (34 atoms, 128 k-points) on 16 vCPUs (Intel Xeon), summing to 52 min.", "r²SCAN relaxation, 12 runs: from 19 s (17 atoms, 48 k-points, spin-polarised, 2 steps) to 3.5 min (17 atoms, 108 k-points, spin-polarised, 14 steps) on 16 vCPUs (Intel Xeon), summing to 19 min.", "r²SCAN single point, 2 runs (17 atoms, 96 k-points, spin-polarised, light settings): 3.2 to 7.1 min each on 4 vCPUs (Intel Xeon).", "r²SCAN single point, 4 runs (spin-polarised, light settings): from 79 s (34 atoms, 75 k-points) to 8.2 min (17 atoms, 96 k-points) on 16 vCPUs (Intel Xeon), summing to 14 min.", "r²SCAN single point with band energies, 2 runs (34 atoms, 128 k-points, spin-polarised): 3.0 min (bands at 58 k-points) and 3.1 min (bands at 35 k-points) on 16 vCPUs (Intel Xeon).", "Together these used 25 vCPU-hours."]}}